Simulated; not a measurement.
{"step": "the O vacancy + H₂ → 2 H on its cations", "site": "a vacancy of O", "place": "2.3 Å into the amorphous InGa₃Zn₂O₈ from interface 2, amorphous InGa₃Zn₂O₈ over amorphous Al₂O₃", "stack": "amorphous Al₂O₃ on amorphous InGa₃Zn₂O₈", "series": ["the reactions of one O vacancy (at O76, a vacancy of O) in a stack of amorphous Al₂O₃ on amorphous InGa₃Zn₂O₈, by the reagent", "the step the O vacancy + H₂ → 2 H on its cations, at the O vacancy of amorphous InGa₃Zn₂O₈ in a stack of amorphous Al₂O₃ on amorphous InGa₃Zn₂O₈, by its depth at interface 2, amorphous InGa₃Zn₂O₈ over amorphous Al₂O₃", "the O vacancy + H₂ → 2 H on its cations, at the vacancy that O76 leaves in a stack of amorphous Al₂O₃ on amorphous InGa₃Zn₂O₈, and in stacks made from the same glass, by the channel's share of In among In and Ga"], "model": "The clean cell has 270 atoms and is 11.0 × 11.0 Å in the plane. It repeats 14 Å of amorphous InGa₃Zn₂O₈ and 11 Å of amorphous Al₂O₃, with no vacuum. The periodic stack has 14 Å of amorphous InGa₃Zn₂O₈ and 11 Å of amorphous Al₂O₃, with two abrupt interfaces and no hydrogen. Both glasses were melted and quenched together, with walls to keep their cations from mixing, on the learned potential NEP89, and then annealed on the learned potential PET-MAD, while a restraint kept the layers from polarising along the normal. This one was chosen from 8 that r²SCAN relaxed, by their energies, gaps, built-in fields and odd coordinations. It was quenched as InGaZnO₄, and Ga then replaced half of the In, evenly in depth and on the sites with fewer neighbours. r²SCAN aged it by keeping whichever of 1022 local disturbances lowered it, and relaxed its atoms and its period at a fixed area. The glass rearranged on that replacement, with atoms moving by up to 2.2 Å, so a site may have other neighbours than in the InGaZnO₄ stack. It is one model of many possible local structures.", "method": "Plane-wave PAW DFT in our DFT code, with waves that fade out about a cutoff of 510 eV and end at 561, the one k-point (¼, ¼, ¼) and 0.01 eV of Gaussian smearing. A model of springs sketched routes for this step, with its possible partners and the sides from which they meet. PET-MAD and another learned potential followed those, and proposed 5 routes. The meta-GGA r²SCAN took a single point at each one's top, and relaxed the ends of the lowest 2, with all atoms free in a fixed lattice. It ran a climbing-image nudged elastic band of five inner images on 2 of them, and the one with about the lowest top is given, with a preference for the named bonds and for low ends. That path's top came before one of its bonds broke, so it was run again for the part in which that breaks, which is the part given. The screened hybrid HSE06 then relaxed that route's ends and band again. The values in the double range-separated hybrid HISS are single points on HSE06's structures. The values in r²SCAN+rVV10 and the GGA RPBE are single points on r²SCAN's structures. The periodic images of each stage's fitted dipole are removed by this study's own model of layered dielectrics. Every functional's start, top and end were solved with a search for lower electronic states. This is one step at one site of one model, and another mechanism can be lower. The energies have no vibrations, tunnelling or temperature.", "known_errors": "Against 10 measured activation energies of H₂'s reaction with dangling bonds and of the H's loss, with zero-point terms, HSE06 was 0.35 eV off on average (16% of their size). That missed our marks, but beat predicting no change between like cases. The others' mean misses were: HISS 0.36 eV (17%), r²SCAN 0.39 eV (18%). At the Si and Ge of a channel, its barriers counted from H₂ in the gas were on average 0.33 eV too low (21%), and its energies to free an H atom 0.48 eV too high (18%). Some of the measured barriers count from H₂ dissolved in the oxide, which could move that first error by 0.1 eV (6%) either way. Those are all in Si, SiGe, SiC or SiO₂, and no other material's, passivant's or step's energy was checked. In 162 cases drawn at random, a wider search from another seed found a top over 0.1 eV lower in r²SCAN for 11, by up to 1.05 eV (65% of its barrier). In 124 cases, VASP's r²SCAN barrier on the same structures differed by 0.01 eV on average (0.9%). A site alone was relaxed once from the clean stack's structure, with no search for lower forms. ", "notes": ["This is only the part of a route in which H271–H272 breaks, and its start is a well on that route. "], "conventions": "The reaction energy is the end's less the start's. Each is this route's own local minimum, with the reactants or the products side by side, and their lowest form can lie well under it. Atoms keep their numbers in the clean stack, but for added ones and the site's own H, which follow those, and z runs across the layers. Each near atom is given in one periodic image, so a bond may cross the cell's edge. An IAO charge is an atom's charge in our DFT code's intrinsic atomic orbitals.", "bonds_in_HSE06": {"broken": ["Ga20–Zn48", "Zn46–O136", "O82–Al176", "H271–H272"], "formed": ["Ga1–O265", "Ga20–H272", "Ga28–H271", "Zn46–O77", "O82–Al149"]}, "reaction_energy_eV": {"HSE06": -0.92, "HISS": -1.1, "r²SCAN": -0.91, "r²SCAN+rVV10": -0.9, "RPBE": -0.64}, "agreement_of_the_functionals": {"spread_of_the_barrier": "0.12 eV, or 23% of HSE06's barrier", "all_give_the_reaction_energy_one_sign": true}, "paths": {"HSE06": {"distance_along_it_angstrom": [0.0, 1.22, 2.6, 3.82, 4.79, 5.93, 6.37], "uncorrected_energy_eV": [0.0, 0.14, 0.33, 0.53, -0.36, -0.88, -0.92], "lengths_angstrom": {"Ga1–O265": [2.68, 2.41, 2.24, 2.31, 2.44, 2.18, 2.12], "Ga20–Zn48": [2.44, 2.4, 2.39, 2.52, 2.92, 3.18, 3.25], "Ga20–H271": [4.06, 3.75, 3.24, 2.82, 2.8, 2.47, 2.41], "Ga20–H272": [3.91, 3.66, 2.85, 1.99, 1.54, 1.54, 1.54], "In26–H271": [3.14, 3.0, 2.7, 2.66, 2.53, 2.3, 2.3], "Ga28–H271": [2.71, 2.34, 1.98, 1.67, 1.57, 1.59], "Zn46–O77": [2.79, 2.74, 2.56, 2.3, 2.23, 2.17, 2.14], "Zn46–O136": [2.13, 2.16, 2.21, 2.4, 2.44, 2.62, 2.68], "Zn48–H272": [2.28, 2.31, 2.22, 2.02, 1.76, 1.9, 2.04], "O82–Al149": [2.59, 2.2, 2.19, 2.17, 2.15, 2.15, 2.17], "O82–Al176": [2.12, 2.48, 2.49, 2.5, 2.52, 2.52, 2.49], "H271–H272": [0.75, 0.76, 0.77, 0.85, 2.03, 2.17]}}, "r²SCAN": {"distance_along_it_angstrom": [0.0, 1.26, 2.54, 3.69, 4.66, 5.76, 6.62], "uncorrected_energy_eV": [0.0, 0.13, 0.32, 0.44, -0.28, -0.85, -0.91], "lengths_angstrom": {"Ga1–O265": [2.63, 2.33, 2.2, 2.21, 2.34, 2.14, 2.09], "Ga20–Zn48": [2.42, 2.38, 2.39, 2.46, 2.85, 3.18, 3.25], "Ga20–H271": [4.04, 3.73, 3.24, 2.86, 2.79, 2.53, 2.41], "Ga20–H272": [3.88, 3.62, 2.9, 2.05, 1.55, 1.53, 1.54], "In26–H271": [3.1, 2.97, 2.69, 2.67, 2.57, 2.35, 2.29], "Ga28–H271": [2.73, 2.35, 1.99, 1.69, 1.55, 1.59], "Zn46–O77": [2.76, 2.7, 2.5, 2.28, 2.2, 2.17, 2.13], "Zn46–O136": [2.14, 2.18, 2.24, 2.41, 2.46, 2.59, 2.68], "Zn48–H272": [2.28, 2.3, 2.22, 2.02, 1.75, 2.05], "O82–Al149": [2.58, 2.19, 2.19, 2.13, 2.11, 2.1, 2.14], "O82–Al176": [2.14, 2.5, 2.5, 2.56, 2.58, 2.58, 2.53], "H271–H272": [0.75, 0.75, 0.76, 0.83, 1.44, 2.0, 2.18]}}}, "hydrogen's_vibrations_in_r²SCAN": {"moving_atoms_with_all_others_held": ["H271", "H272"], "harmonic_modes_per_cm": {"start": [472, 535, 702, 762, 993, 4180], "top": ["212i", 516, 808, 871, 1460, 2981], "end": [611, 664, 698, 969, 1795, 2047], "H₂ in the gas": [4437]}, "zero_point_energy_to_add_eV": {"barrier": {"H": -0.063, "D": -0.044}, "top_over_H₂_in_the_gas": {"H": 0.14, "D": 0.1}, "reverse_barrier": {"H": -0.009, "D": -0.007}, "reaction_energy": {"H": -0.053, "D": -0.038}}}, "electrons_in_HSE06": {"gap of amorphous InGa₃Zn₂O₈, eV": 2.86, "start": {"iao_charges": {"H271": 0.07, "H272": -0.01, "Ga20": 0.41, "Ga28": 1.1, "Zn48": 1.41, "In26": 1.06}, "localised orbitals over the valence edge of amorphous InGa₃Zn₂O₈": [{"eV": 1.41, "spin": "both", "filling": 1.0, "largest_shares": {"Ga20": 0.24, "Zn48": 0.17, "O87": 0.09, "O265": 0.06}}]}, "top": {"iao_charges": {"H271": -0.07, "H272": 0.05, "Ga20": 0.38, "Ga28": 1.01, "Zn48": 1.45}, "localised orbitals over the valence edge of amorphous InGa₃Zn₂O₈": [{"eV": 1.67, "spin": "both", "filling": 1.0, "largest_shares": {"Ga20": 0.21, "H272": 0.11, "Zn48": 0.11, "H271": 0.1}}]}, "end": {"iao_charges": {"H271": -0.21, "H272": -0.21, "Ga20": 0.79, "Ga28": 0.92, "In26": 1.21}}}, "ends_in_HSE06": {"start": [{"atom": "H271", "bonds_angstrom": {"H272": 0.754}}, {"atom": "H272", "bonds_angstrom": {"H271": 0.754}}, {"atom": "Ga20", "bonds_angstrom": {"O265": 1.87, "O87": 1.893, "O63": 1.995, "Zn48": 2.442}, "bond_angles_degrees": [99.7, 103.7, 104.0, 104.2, 107.7, 133.9]}, {"atom": "Ga28", "bonds_angstrom": {"O77": 1.868, "O114": 1.868, "O214": 1.921, "O94": 1.939}, "bond_angles_degrees": [79.1, 88.6, 105.8, 106.2, 145.3, 146.4]}, {"atom": "Zn48", "bonds_angstrom": {"O247": 1.949, "O67": 1.959, "O93": 2.17, "Ga20": 2.442}, "bond_angles_degrees": [99.2, 100.1, 102.0, 115.6, 116.0, 122.1]}, {"atom": "In26", "bonds_angstrom": {"O93": 2.115, "O80": 2.123, "O69": 2.129, "O198": 2.178}, "bond_angles_degrees": [80.5, 87.7, 95.1, 101.8, 115.0, 149.6]}], "end": [{"atom": "H271", "bonds_angstrom": {"Ga28": 1.589}}, {"atom": "H272", "bonds_angstrom": {"Ga20": 1.542}}, {"atom": "Ga20", "bonds_angstrom": {"H272": 1.542, "O87": 1.842, "O265": 1.859, "O63": 1.958}, "bond_angles_degrees": [99.4, 107.6, 107.7, 109.9, 112.8, 118.7]}, {"atom": "Ga28", "bonds_angstrom": {"H271": 1.589, "O114": 1.862, "O94": 1.967, "O77": 2.064, "O214": 2.106}}, {"atom": "Zn48", "bonds_angstrom": {"O247": 1.933, "O67": 1.95, "O93": 1.967}, "bond_angles_degrees": [110.0, 119.2, 130.8]}, {"atom": "In26", "bonds_angstrom": {"O80": 2.099, "O93": 2.102, "O69": 2.123, "O198": 2.18, "O214": 2.339}}]}, "near_atoms_in_HSE06_angstrom": {"start": {"H272": [-1.81, -0.45, -1.14], "H271": [-1.47, -0.96, -1.58], "Ga20": [1.02, -0.21, 1.54], "Zn48": [-0.9, -1.46, 0.69], "Ga28": [-0.09, 1.35, -1.84], "O67": [-2.33, -0.12, 0.78], "O93": [-0.55, -2.65, -1.09], "O77": [-0.56, 2.2, -0.25], "O63": [1.76, 1.6, 1.18], "In26": [1.44, -1.94, -0.97], "O214": [0.59, -0.24, -2.67], "O87": [2.45, -1.45, 1.44], "O80": [2.84, -0.36, -1.21], "Zn49": [2.81, 1.6, -0.5], "In22": [-2.31, 1.89, 1.07], "O114": [-1.87, 1.49, -2.39], "O94": [1.74, 1.88, -2.21], "O265": [0.69, -0.06, 3.37], "O203": [-0.96, 2.54, 2.53], "O247": [-0.98, -2.87, 2.03], "Al148": [2.49, 0.29, -2.95], "Al181": [-3.0, 0.14, -2.72], "Ga34": [-3.96, -0.86, 0.95], "Al177": [-0.3, -0.57, -4.19], "O194": [-1.99, -0.93, -3.77], "Zn46": [-2.54, 3.25, -1.9], "O198": [2.23, -3.73, -0.03], "Zn52": [2.95, 2.11, 2.7], "O135": [-4.09, -0.85, -1.72], "O121": [-3.66, -2.63, 0.38], "Zn45": [-1.11, -4.27, 0.83], "O69": [2.34, -2.86, -2.67], "O99": [0.38, 3.4, -3.82], "Ga1": [2.28, 0.64, 5.41], "O136": [-4.4, 3.73, -2.84], "Al176": [2.62, -3.73, -9.49], "Al149": [1.45, -4.05, 11.32], "O82": [2.26, -3.81, -11.59]}, "top, those over 0.1 Å from the start": {"H272": [0.0, 0.0, 0.0], "H271": [-0.22, -0.03, -0.82], "Ga20": [0.91, -0.21, 1.76], "Zn48": [-1.05, 0.85], "O67": [-2.38, -0.09, 0.62], "O93": [-0.48, -2.32, -0.99], "O77": [-0.71, 2.48, -0.33], "O63": [1.65, 1.63, 1.18], "In26": [1.57, -1.98, -1.0], "O214": [0.71, -0.29, -2.85], "O87": [2.29, -1.47, 1.34], "O265": [0.82, -0.02, 3.61], "O247": [-1.02, -2.93, 2.13], "Zn46": [-2.36, 3.23, -1.75], "Zn45": [-1.11, -4.35, 0.95], "Ga1": [2.21, 0.62, 5.33], "Al176": [2.64, -3.75, -9.39], "Al149": [1.54, -4.05, 11.46], "O82": [2.23, -3.8, -11.85]}, "end, those over 0.1 Å from the start": {"H272": [-0.5, -0.24, 1.57], "H271": [0.31, -0.03, -0.42], "Ga20": [0.99, -0.04, 1.89], "Zn48": [-1.42, -1.74, 0.54], "Ga28": [-0.05, 1.02, -1.56], "O67": [-2.43, -0.08, 0.52], "O93": [-0.62, -2.4, -1.13], "O77": [-0.7, 2.48, -0.26], "O63": [1.68, 1.68, 1.24], "In26": [1.42, -1.9, -1.16], "O214": [0.77, -0.43, -2.86], "O87": [2.19, -1.34, 1.4], "Zn49": [2.73, 1.52, -0.47], "O114": [-1.76, 1.3, -2.24], "O94": [1.65, 1.8, -2.16], "O265": [0.89, 0.06, 3.75], "Ga34": [-4.05, -0.77, 0.89], "Zn46": [-2.13, 3.2, -1.68], "O198": [2.13, -3.64, -0.05], "Zn52": [2.95, 2.25, 2.72], "Zn45": [-0.91, -4.5, 0.97], "O69": [2.37, -2.98, -2.72], "Ga1": [2.19, 0.66, 5.32], "Al176": [2.65, -3.76, -9.39], "Al149": [1.54, -4.05, 11.46], "O82": [2.23, -3.81, -11.85]}}, "other_routes_in_r²SCAN": ["Its top lies 0.84 eV over the given one's."], "run_times": ["r²SCAN relaxation in our DFT code (270 atoms): 85 s on 16 vCPUs (AMD EPYC).", "r²SCAN single point with a search for lower states in our DFT code, 2 runs (269 to 270 atoms): 136 to 137 s each on 16 vCPUs (AMD EPYC).", "sketches of the reaction's routes from a model of springs: 5 s on 2 vCPUs (AMD EPYC).", "searches for saddles and their ends with a learned potential, and not DFT (271 atoms): 56 s on one shared H100.", "r²SCAN single point in our DFT code, 5 runs (271 atoms): 42 to 88 s each on 16 vCPUs (AMD EPYC, Intel Xeon).", "r²SCAN relaxation of a reaction's end in our DFT code, 7 runs (269 to 271 atoms): 88 to 213 s each on 16 vCPUs (AMD EPYC, Intel Xeon).", "search of the reaction's routes with the learned potential PET-MAD (271 atoms): 1,416 s on 16 vCPUs (AMD EPYC).", "r²SCAN elastic band in our DFT code, 2 runs (271 atoms): 2,781 to 2,937 s each on 16 vCPUs (Intel Xeon).", "r²SCAN relaxation of a reaction's end in our DFT code, 2 runs (271 atoms): 11 to 25 s each on one H100.", "r²SCAN elastic band in our DFT code (271 atoms): 65 s on one H100.", "r²SCAN single point with a search for lower states in our DFT code, 3 runs (271 atoms): 14 to 19 s each on one H100.", "HSE06 relaxation in our DFT code (270 atoms): 25 s on one H200.", "HSE06 single point with a search for lower states in our DFT code (270 atoms): 588 s on 32 vCPUs (AMD EPYC).", "HSE06 relaxation of a reaction's end in our DFT code, 3 runs (269 to 271 atoms): 17 to 21 s each on one H100.", "HSE06 elastic band in our DFT code (271 atoms): 147 s on one H100.", "HSE06 single point with a search for lower states in our DFT code, 4 runs (269 to 271 atoms): 37 to 47 s each on one H100.", "HISS single point with a search for lower states in our DFT code, 4 runs (269 to 271 atoms): 61 to 70 s each on one H100.", "HISS single point with a search for lower states in our DFT code (270 atoms): 559 s on 32 vCPUs (AMD EPYC).", "RPBE single point with a search for lower states in our DFT code, 3 runs (271 atoms): 12 to 17 s each on one H100.", "RPBE single point with a search for lower states in our DFT code, 2 runs (269 to 270 atoms): 79 to 113 s each on 16 vCPUs (AMD EPYC).", "r²SCAN+rVV10 single point with a search for lower states in our DFT code, 3 runs (271 atoms): 15 to 19 s each on one H100.", "r²SCAN+rVV10 single point with a search for lower states in our DFT code, 2 runs (269 to 270 atoms): 110 to 158 s each on 16 vCPUs (AMD EPYC).", "r²SCAN displacements of hydrogen in our DFT code, 3 runs (271 atoms): 485 to 708 s each on 16 vCPUs (Intel Xeon)."]}